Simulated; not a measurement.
{"title": "On δ-ZnCl₂(100), one Zn atom takes 2 CH₃CN", "sort": "ligand addition", "process": "A model of a step in thermal atomic layer etching. Materials and reagents are varied systematically, so this pair needn't be a known or workable etch.", "surface": "δ-ZnCl₂(100). The reacting atom is one of the top Zn atoms, chosen for its low coordination. It starts with 4 Cl as neighbours, of which no Cl is terminal.", "notation": "Each energy is that of its equation's right side less the left, so it's negative where energy is released. What isn't in square brackets is a gas.", "series": [{"series": "On chlorides, heavier halides and chlorinated surfaces, a metal atom takes 2 CH₃CN", "what_changes": "the surface", "here": "δ-ZnCl₂(100)"}, {"series": "On δ-ZnCl₂(100), one Zn atom takes 2 of a neutral base", "what_changes": "the ligand", "here": "CH₃CN"}, {"series": "On δ-ZnCl₂(100), one Zn atom takes one CH₃CN after another", "what_changes": "their number", "here": 2}], "method": {"slab": "The slab was cut from the crystal, at r²SCAN+rVV10's lattice, as a stoichiometric and nonpolar one whose ending the learned potential PET-MAD chose. Both its sides were relaxed in r²SCAN+rVV10 before its lowest atoms were held. For this record DFT relaxed all but the 25 held atoms of the slab's 72 (Zn₂₄Cl₄₈), in a periodic cell of 14.26 by 14.26 Å at 64° (1.82 nm²) that is 30 Å high.", "dft": "Plane-wave PAW DFT in our DFT code, with a cutoff of 570 eV (around which the plane waves fade out), the Γ point alone, Gaussian smearing of 0.02 eV and a dipole correction. Each gas is one molecule in a box, at the same cutoff. Structures were converged on r²SCAN+rVV10's own forces, to 0.03 eV/Å unless a doubt says otherwise, by our optimiser, in which a learned potential only chooses the next point. Each energy is then a single point with a search for lower electronic states, magnetic ones included. The values in HSE06-D3(BJ), rev-vdW-DF2, RPBE and ωB97M-V are such single points on r²SCAN+rVV10's structures, and not those methods' own minima or saddles. RPBE has no dispersion term, so can put a state that dispersion binds, as it does a large adsorbed molecule, far too high.", "search": "Each changed surface was searched with the potential PET-MAD-S 1.6, learned from r²SCAN without spin, with D3(BJ) added, in 144 to 960 relaxations from random starts, short hot dynamics, ligands placed anew and hops of anions. Only forms in which every ligand is whole and bonded to the reacting atom, and no other metal atom has moved by over 1.6 Å, were counted. Those counts include a deeper search, from new starts and with more moves of anions, for the surface with 2 CH₃CN on its Zn atom and the surface without its Zn atom and 2 Cl. The vacancy was also searched without the limit on moves. More starts were then made from these states' forms and their relatives' (with other ligands, or more or fewer, on this slab or a like one), and most were first relaxed and ranked with a second learned potential. Such a start led DFT to the given form of [the surface with 2 CH₃CN on its Zn atom]. This record's counts and times leave out that ranking, and the starts that weren't kept. Molecules' shapes and spins were searched with the learned potential OrbMol-v2. DFT relaxed the lowest one or few of each, and its own lowest is given. A lower form may exist.", "crystal": "The bulk crystal is ZnCl₂ in the space group Pna2_1, relaxed in r²SCAN+rVV10, with a 4×3×4 mesh of k-points."}, "known_errors": ["This sort of step hasn't been checked against measurements on surfaces.", "A search with twice the effort and another seed led DFT to a form of one of the changed surfaces over 0.1 eV lower in 11 of 46 repeated cases (by up to 1.33 eV). Those repeats were made without any deeper search. On halides, slabs with 1.5 to 2.1 times the atoms changed 12 cases' energies by 0.076 eV on average (2.1% of their mean size), and by at most 0.22. VASP, on the same structures and where it found the same total moments, changed 26 cases' energies by 0.035 eV on average (1.3% of their mean size), and by at most 0.18. A finer k-mesh changed 24 cases' energies by 0.007 eV on average (0.2% of their mean size), and by at most 0.08.", "With two or more ligands on the atom, one search alone can miss a far lower form. ", "Molecules and crystals passed our check of the changes between like cases, against measured or tabulated enthalpies, which include the vibrations that these energies lack. r²SCAN+rVV10's mean errors, with their shares of the enthalpies' mean size, were 0.17 eV (5%) for 19 sublimations of halides, 0.10 eV (9%) for 13 gaseous dimers and adducts, 0.31 eV (33%) for 9 gas reactions that each exchange two to four F for Cl (half of it from InF₃ alone) and 0.33 eV (35%) for 4 reactions that form gaseous acetylacetonates. In the first two groups its values mostly lie above the enthalpies. On r²SCAN+rVV10's structures the four shares were 4, 8, 50 and 52% in HSE06-D3(BJ); 11, 10, 39 and 46% in rev-vdW-DF2; 43, 42, 41 and 53% in RPBE; 4, 5, 35 and 24% in ωB97M-V.", "Energies are electronic ones, extrapolated to no smearing, with no zero-point, thermal or entropy terms and no spin–orbit coupling. They hold for this slab and coverage, and the slab's size wasn't varied for this case.", "These are differences between minima. No barrier was calculated, nor any decomposition of the ligands, and each gas is the one written molecule, though some would condense or form larger ones."], "values": [{"quantity": "energy to take up the last ligand", "definition": "[the surface with 1 CH₃CN on its Zn atom] + CH₃CN → [the surface with 2 CH₃CN on its Zn atom]", "eV": {"r²SCAN+rVV10": -0.53, "HSE06-D3(BJ)": -0.42, "rev-vdW-DF2": -0.4, "RPBE": 0.36, "ωB97M-V": -0.55}, "agreement": "The 4 methods with dispersion agree on the sign, and span 0.15 eV, or 28% of r²SCAN+rVV10's value. RPBE, without dispersion, has the opposite sign to r²SCAN+rVV10."}, {"quantity": "energy for the atom to leave with its ligands", "definition": "[the surface with 2 CH₃CN on its Zn atom] → [the surface without its Zn atom and 2 Cl] + ZnCl₂(CH₃CN)₂", "eV": {"r²SCAN+rVV10": 2.35, "HSE06-D3(BJ)": 2.37, "rev-vdW-DF2": 2.06, "RPBE": 0.17, "ωB97M-V": 2.44}, "agreement": "The 4 methods with dispersion agree on the sign, and span 0.38 eV, or 16% of r²SCAN+rVV10's value. RPBE, without dispersion, has the same sign as r²SCAN+rVV10."}, {"quantity": "energy for the atom to leave as its plain halide", "definition": "[the starting surface] → [the surface without its Zn atom and 2 Cl] + ZnCl₂", "eV": {"r²SCAN+rVV10": 2.59, "HSE06-D3(BJ)": 2.62, "rev-vdW-DF2": 2.22, "RPBE": 1.17, "ωB97M-V": 2.52}, "agreement": "The 4 methods with dispersion agree on the sign, and span 0.40 eV, or 15% of r²SCAN+rVV10's value. RPBE, without dispersion, has the same sign as r²SCAN+rVV10."}, {"quantity": "energy of the whole removal from this site", "definition": "[the starting surface] + 2 CH₃CN → [the surface without its Zn atom and 2 Cl] + ZnCl₂(CH₃CN)₂", "eV": {"r²SCAN+rVV10": 1.33, "HSE06-D3(BJ)": 1.49, "rev-vdW-DF2": 1.25, "RPBE": 0.61, "ωB97M-V": 1.41}, "agreement": "The 4 methods with dispersion agree on the sign, and span 0.24 eV, or 18% of r²SCAN+rVV10's value. RPBE, without dispersion, has the same sign as r²SCAN+rVV10."}, {"quantity": "energy of the vacancy's healing", "definition": "[the surface without its Zn atom and 2 Cl] → [the surface without its Zn atom and 2 Cl, with its other metal atoms free to change sites]", "eV": {"r²SCAN+rVV10": -0.78, "HSE06-D3(BJ)": -0.8, "rev-vdW-DF2": -0.72, "RPBE": -0.49, "ωB97M-V": -0.75}, "agreement": "The 4 methods with dispersion agree on the sign, and span 0.08 eV, or 10% of r²SCAN+rVV10's value. RPBE, without dispersion, has the same sign as r²SCAN+rVV10."}, {"quantity": "energy of the whole removal from the bulk crystal", "definition": "[one Zn atom's share of the bulk crystal] + 2 CH₃CN → ZnCl₂(CH₃CN)₂", "eV": {"r²SCAN+rVV10": 0.36, "HSE06-D3(BJ)": 0.49, "rev-vdW-DF2": 0.33, "RPBE": -0.12, "ωB97M-V": 0.45}, "agreement": "The 4 methods with dispersion agree on the sign, and span 0.16 eV, or 44% of r²SCAN+rVV10's value. RPBE, without dispersion, has the opposite sign to r²SCAN+rVV10."}], "notes": ["In the search for the surface with 2 CH₃CN on its Zn atom, the learned potential met a form 0.18 eV below the given one, in which a ligand was no longer bonded to the reacting atom, and which DFT didn't calculate. That form was passed over, so the state may be metastable.", "With 2 CH₃CN, 1 of the surface's own Cl has gone to a new site, and that state's energy includes this, on which the methods can differ much.", "The energies of leaving and removal are to the vacancy at the atom's own site. Adding the energy of healing gives them once its neighbours have moved."], "states": {"about": "All of these are r²SCAN+rVV10's, unless a key names another method. An atom's number is its place in the cell, and a bonded neighbour is any atom within about 1.3 times the sum of the covalent radii. A slab's gap and edges are those of the whole thin slab at its k-points, surface states and underside included, so they aren't the material's own. Where a molecule has no bound empty level, its LUMO is a state of its box. The dipole is the whole cell's, and is positive where its positive end is on top. Numbers differ from state to state. Positions are those of the reacting atom, its ligands and their bonded neighbours, or of the atoms around a vacancy, with the vacuum along +z.", "each": [{"state": "the starting surface", "formula": "Zn₂₄Cl₄₈", "bonded_neighbours_Å": {"Zn21": "Cl45 2.27, Cl48 2.27, Cl63 2.29, Cl62 2.31"}, "bonds_that_tie_it_to_the_surface_Å": {"Zn21": [2.27, 2.27, 2.29, 2.31]}, "bader_charges_e": {"Zn21": 1.19}, "gap_eV": {"r²SCAN+rVV10": 3.82, "HSE06-D3(BJ)": 4.74}, "band_edges_from_the_vacuum_eV": {"r²SCAN+rVV10": {"highest_filled": -7.2, "lowest_empty": -3.38}, "HSE06-D3(BJ)": {"highest_filled": -7.83, "lowest_empty": -3.09}}, "dipole_e_Å": 0.49, "positions_Å": "Zn21 11.65 11.70 14.50; Cl45 13.78 12.43 14.23; Cl48 10.77 11.55 12.42; Cl62 10.35 13.33 15.52; Cl63 11.75 9.76 15.71"}, {"state": "the surface with 1 CH₃CN on its Zn atom", "formula": "Zn₂₄C₂H₃NCl₄₈", "other_starts_relaxed_by_dft_lie_higher_by_eV": [0.26], "bonded_neighbours_Å": {"Zn21": "N73 2.15, Cl45 2.34, Cl63 2.35, Cl62 2.38, Cl48 2.43"}, "bonds_that_tie_it_to_the_surface_Å": {"Zn21": [2.34, 2.35, 2.38, 2.43]}, "ligands'_bonds_to_metal_atoms_Å": ["CH₃CN: N73–Zn21 2.15"], "rise_from_its_starting_place_Å": 0.48, "bader_charges_e": {"Zn21": 1.26, "N73": -1.35, "sum over the ligands": 0.06}, "gap_eV": {"r²SCAN+rVV10": 3.81, "HSE06-D3(BJ)": 4.73}, "dipole_e_Å": 1.18}, {"state": "the surface with 2 CH₃CN on its Zn atom", "formula": "Zn₂₄C₄H₆N₂Cl₄₈", "other_starts_relaxed_by_dft_lie_higher_by_eV": [0.08, 0.09, 0.13, 0.17], "bonded_neighbours_Å": {"Zn21": "N79 1.97, N73 1.97, Cl45 2.22, Cl63 2.27"}, "bonds_that_tie_it_to_the_surface_Å": {"Zn21": [2.22, 2.27]}, "ligands'_bonds_to_metal_atoms_Å": ["CH₃CN: N73–Zn21 1.97", "CH₃CN: N79–Zn21 1.97"], "rise_from_its_starting_place_Å": 1.19, "bader_charges_e": {"Zn21": 1.3, "N73": -1.4, "N79": -1.4, "sum over the ligands": 0.18}, "gap_eV": {"r²SCAN+rVV10": 3.63, "HSE06-D3(BJ)": 4.54}, "band_edges_from_the_vacuum_eV": {"r²SCAN+rVV10": {"highest_filled": -5.63, "lowest_empty": -2.0}, "HSE06-D3(BJ)": {"highest_filled": -6.24, "lowest_empty": -1.7}}, "dipole_e_Å": 2.04, "positions_Å": "Zn21 12.96 11.19 15.69; Cl45 13.65 12.10 13.80; Cl63 11.55 9.40 15.70; N73 14.53 10.42 16.60; C74 15.38 9.69 16.87; C75 16.42 8.77 17.22; H76 16.02 8.01 17.89; H77 17.24 9.30 17.68; H78 16.79 8.29 16.30; N79 11.98 12.53 16.75; C80 11.18 13.33 16.97; C81 10.18 14.32 17.24; H82 9.21 13.94 16.93; H83 10.41 15.22 16.66; H84 10.17 14.56 18.30"}, {"state": "CH₃CN", "formula": "C₂H₃N", "bader_charges_e": {"N1": -1.26}}, {"state": "the surface without its Zn atom and 2 Cl", "formula": "Zn₂₃Cl₄₆", "other_starts_relaxed_by_dft_lie_higher_by_eV": [0.04, 0.05, 0.1, 0.15, 0.31], "bonded_neighbours_Å": {"Cl47": "Zn15 2.44, Zn20 2.44, Zn19 2.46", "Cl44": "Zn15 2.26, Zn16 2.30", "Zn15": "Cl40 2.25, Cl41 2.26, Cl44 2.26, Cl47 2.44", "Zn19": "Cl57 2.24, Cl51 2.25, Cl55 2.25, Cl47 2.46", "Zn16": "Cl39 2.25, Cl60 2.26, Cl44 2.30, Cl59 2.32", "Zn11": "Cl38 2.26, Cl45 2.29, Cl58 2.29, Cl35 2.30", "Cl60": "Zn16 2.26, Zn9 2.28", "Zn9": "Cl33 2.26, Cl60 2.28, Cl42 2.30, Cl56 2.31"}, "gap_eV": {"r²SCAN+rVV10": 3.77, "HSE06-D3(BJ)": 4.7}, "dipole_e_Å": 0.41, "positions_Å": "Zn9 18.07 11.44 13.93; Zn11 4.97 19.63 13.51; Zn15 12.40 14.30 13.36; Zn16 15.79 14.43 14.36; Zn19 8.75 14.84 13.84; Cl44 13.97 13.02 14.37; Cl47 10.38 13.01 13.81; Cl60 17.35 13.09 15.32"}, {"state": "ZnCl₂(CH₃CN)₂", "formula": "ZnC₄H₆N₂Cl₂", "bonded_neighbours_Å": {"Zn1": "N4 2.09, N10 2.09, Cl3 2.16, Cl2 2.16"}, "bader_charges_e": {"Zn1": 1.23, "Cl2": -0.68, "Cl3": -0.68, "N4": -1.33, "N10": -1.33}, "homo_lumo_gap_eV": {"r²SCAN+rVV10": 4.67, "HSE06-D3(BJ)": 5.71}, "positions_Å": "Zn1 10.14 10.34 10.02; Cl2 8.35 11.44 9.50; Cl3 11.63 10.58 11.57; N4 11.21 10.23 8.24; C5 11.82 10.62 7.35; C6 12.59 11.12 6.23; H7 13.43 11.72 6.60; H8 11.96 11.75 5.60; H9 12.98 10.29 5.64; N10 9.51 8.35 10.19; C11 8.99 7.45 10.67; C12 8.34 6.32 11.29; H13 7.28 6.31 11.00; H14 8.80 5.39 10.96; H15 8.42 6.40 12.37"}, {"state": "ZnCl₂", "formula": "ZnCl₂", "bonded_neighbours_Å": {"Zn1": "Cl3 2.05, Cl2 2.05"}, "bader_charges_e": {"Zn1": 1.09, "Cl3": -0.55}}, {"state": "the surface without its Zn atom and 2 Cl, with its other metal atoms free to change sites", "formula": "Zn₂₃Cl₄₆", "other_starts_relaxed_by_dft_lie_higher_by_eV": [0.44, 0.49], "bonded_neighbours_Å": {"Zn15": "Cl60 2.26, Cl59 2.27, Cl39 2.27, Cl40 2.28", "Cl60": "Zn20 2.25, Zn15 2.26", "Cl59": "Zn15 2.27, Zn19 2.27", "Zn20": "Cl60 2.25, Cl47 2.27, Cl49 2.27, Cl46 2.28", "Zn11": "Cl43 2.25, Cl45 2.27, Cl52 2.28, Cl56 2.31", "Cl45": "Zn10 2.27, Zn11 2.27", "Zn14": "Cl48 2.27, Cl38 2.28, Cl61 2.30, Cl58 2.31", "Zn10": "Cl51 2.25, Cl32 2.26, Cl45 2.27, Cl33 2.27"}, "gap_eV": {"r²SCAN+rVV10": 3.81, "HSE06-D3(BJ)": 4.74}, "dipole_e_Å": 0.57}]}, "run_times": ["r²SCAN+rVV10 relaxation in our DFT code, with the learned potential PET-MAD choosing the steps, 18 runs (69 to 84 atoms): 26 to 470 s each on 16 vCPUs (AMD EPYC, AMD EPYC 9755, Intel Xeon).", "r²SCAN+rVV10 single point in our DFT code, with a search for lower electronic states, 18 runs (69 to 84 atoms): 45 to 198 s each on 16 vCPUs (AMD EPYC, AMD EPYC 9755, Intel Xeon, Intel Xeon 6975P-C).", "search for low forms with the learned potential PET-MAD and D3(BJ), 7 runs (69 to 84 atoms): 510 to 3,080 s each on 16 vCPUs (AMD EPYC, Intel Xeon).", "search for low forms with the learned potential PET-MAD and D3(BJ) (72 atoms): 1,075 s on 32 vCPUs (AMD EPYC).", "rev-vdW-DF2 single point in our DFT code, with a search for lower electronic states, 5 runs (69 to 84 atoms): 39 to 116 s each on 16 vCPUs (AMD EPYC, AMD EPYC 9755, Intel Xeon, Intel Xeon 6975P-C).", "RPBE single point in our DFT code, with a search for lower electronic states, 5 runs (69 to 84 atoms): 20 to 71 s each on 16 vCPUs (AMD EPYC, AMD EPYC 9755, Intel Xeon).", "HSE06-D3(BJ) single point in our DFT code, with a search for lower electronic states, 3 runs (72 to 84 atoms): 16 s each on one H100.", "ωB97M-V single point in our DFT code, with a search for lower electronic states, 2 runs (69 to 72 atoms): 34 to 36 s each on one H200.", "ωB97M-V single point in our DFT code, with a search for lower electronic states, 2 runs (78 to 84 atoms): 41 to 46 s each on one H100.", "search for a molecule's low forms with the learned potential OrbMol-v2, 3 runs (3 to 15 atoms): 13 to 45 s each on 8 vCPUs (AMD EPYC).", "r²SCAN+rVV10 relaxation of a molecule in our DFT code, with the learned potential OrbMol-v2 choosing the steps, 3 runs (3 to 15 atoms): 16 to 51 s each on 16 vCPUs (AMD EPYC).", "r²SCAN+rVV10 single point of a molecule in our DFT code, with a search for lower electronic states, 2 runs (3 to 6 atoms): 41 to 62 s each on 8 vCPUs (AMD EPYC, Intel Xeon).", "rev-vdW-DF2 single point of a molecule in our DFT code, with a search for lower electronic states, 2 runs (3 to 6 atoms): 23 to 24 s each on 8 vCPUs (AMD EPYC).", "RPBE single point of a molecule in our DFT code, with a search for lower electronic states, 2 runs (3 to 6 atoms): 10 to 12 s each on 8 vCPUs (AMD EPYC).", "HSE06-D3(BJ) single point of a molecule in our DFT code, with a search for lower electronic states, 2 runs (3 to 6 atoms): 24 to 26 s each on 8 vCPUs (AMD EPYC).", "a run of our DFT code that needed more memory (6 atoms): 226 s on 8 vCPUs (Intel Xeon).", "ωB97M-V single point of a molecule in our DFT code, with a search for lower electronic states, 2 runs (6 to 15 atoms): 77 to 385 s each on 16 vCPUs (AMD EPYC, Intel Xeon).", "HSE06-D3(BJ) single point in our DFT code, with a search for lower electronic states (69 atoms): 200 s on 16 vCPUs (AMD EPYC).", "ωB97M-V single point in our DFT code, with a search for lower electronic states (69 atoms): 724 s on 16 vCPUs (AMD EPYC).", "r²SCAN+rVV10 single point of a molecule in our DFT code, with a search for lower electronic states (15 atoms): 166 s on 16 vCPUs (Intel Xeon).", "rev-vdW-DF2 single point of a molecule in our DFT code, with a search for lower electronic states (15 atoms): 44 s on 16 vCPUs (Intel Xeon).", "RPBE single point of a molecule in our DFT code, with a search for lower electronic states (15 atoms): 37 s on 16 vCPUs (Intel Xeon).", "HSE06-D3(BJ) single point of a molecule in our DFT code, with a search for lower electronic states (15 atoms): 58 s on 16 vCPUs (AMD EPYC).", "ωB97M-V single point of a molecule in our DFT code, with a search for lower electronic states (3 atoms): 72 s on 8 vCPUs (AMD EPYC).", "HSE06-D3(BJ) single point in our DFT code, with a search for lower electronic states (69 atoms): 14 s on one H200.", "r²SCAN+rVV10 single point of the bulk crystal in our DFT code, with a search for lower electronic states (12 atoms): 8 s on 16 vCPUs (AMD EPYC).", "rev-vdW-DF2 single point of the bulk crystal in our DFT code, with a search for lower electronic states (12 atoms): 7 s on 16 vCPUs (AMD EPYC).", "RPBE single point of the bulk crystal in our DFT code, with a search for lower electronic states (12 atoms): 6 s on 16 vCPUs (AMD EPYC).", "HSE06-D3(BJ) single point of the bulk crystal in our DFT code, with a search for lower electronic states (12 atoms): 15 s on one H200.", "ωB97M-V single point of the bulk crystal in our DFT code, with a search for lower electronic states (12 atoms): 20 s on one H200."]}